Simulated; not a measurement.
{"formula": "Ca8Mg2Ga", "space_group": "C2/m", "property": "plasma frequency and Fermi velocity", "method": {"name": "r²SCAN", "program": "The DFT code and BoltzTraP2 26.3.1", "known_error": "In our tests on 28 metals, its plasma frequencies missed the measured ones by 13% in the median and were mostly too high, most of all in the magnets Fe and FeSn, at 1.7 and 2.6 times the measured."}, "notes": ["BoltzTraP2 interpolated the bands from 3740 irreducible k-points. The sums over the Fermi surface are at 300 K, without spin–orbit coupling. The plasma frequency is Drude's, unscreened. All electrons are taken to have one mean free path λ, which isn't calculated. Correlations that make electrons heavier are left out.", "These are the figures of the magnetic order that is given, and can change much with that order."], "caution": "The crystal's structure or ground state is in some doubt; see the notes after the results.", "structure": {"cell": {"a": 19.355, "b": 5.62, "c": 7.529, "beta": 109.17}, "sites": [["Ca", "4i", 0.094, 0, 0.4272], ["Ca", "4i", 0.1528, 0, 0.9561], ["Ca", "4i", 0.2964, 0, 0.7108], ["Ca", "4i", 0.4811, 0, 0.2125], ["Mg", "4i", 0.3207, 0, 0.2928], ["Ga", "2a", 0, 0, 0]], "relaxed_in": "r²SCAN", "starting_structure": "a calculated one from the Alexandria database"}, "values": {"plasma_frequency_eV": 2.45, "rms_fermi_velocity_1e5_m_per_s": 2.94, "resistivity_times_mean_free_path_1e-16_ohm_m2": 26.8, "lowest_plasma_frequency_eV": 2.21, "highest_plasma_frequency_eV": 2.75, "resistivity_times_mean_free_path_along_best_axis_1e-16_ohm_m2": 21.4, "resistivity_times_mean_free_path_along_worst_axis_1e-16_ohm_m2": 33.4, "spin_polarisation_of_current_percent": -30}, "ground_state": {"method": "r²SCAN", "program": "dft", "energy_above_hull_meV_per_atom": 46, "magnetic_order": "ferromagnetic", "kind_of_order_is_decided_in_this_method": false}, "notes_on_the_results": {"notes": ["The plasma frequency is 2.75 eV along b, 2.36 at 15° from [10−1] and 2.21 at 33° from the normal to the ab plane, with a root mean square of 2.45.", "The resistivity times λ is 21.4 × 10⁻¹⁶ Ω m² along b, 28.4 at 5° from [10−1] and 33.4 at 23° from the normal to the ab plane, with a harmonic mean of 26.8.", "The mean plasma frequency is 1.45 eV for the majority spin and 1.98 eV for the minority spin, which add in squares. In these sums the two spins have 0.43 and 0.51 states per eV and atom, with root-mean-square velocities of 2.57 and 3.21 × 10⁵ m/s. With one relaxation time, the current's spin polarisation is 30%, in favour of the minority spin.", "The remaining notes are on the crystal's structure and ground state.", "The magnetic order is undecided, since the lowest states are too close to rank with confidence. DFT often gives a metal weak moments that the real one lacks, so this one's may not be real."]}, "run_times": {"this_property": ["r²SCAN single point with band energies, 13 runs (11 atoms, 243 k-points, spin-polarised): from 51 s (bands at 164 k-points) to 1.9 min (bands at 607 k-points) on 16 vCPUs (AMD EPYC), summing to 19 min.", "BoltzTraP2, band interpolation and Boltzmann transport, 4 runs (11 atoms): from 3 s (17 bands, 164 irreducible k-points) to 8 s (17 bands, 1,214 irreducible k-points) on 4 vCPUs, summing to 19 s.", "BoltzTraP2, band interpolation and Boltzmann transport (11 atoms, 17 bands, 3,740 irreducible k-points): 38 s on 32 vCPUs (AMD EPYC).", "Together these used 5.4 vCPU-hours."]}}